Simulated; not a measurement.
{"formula": "Ba2In", "space_group": "Pnma", "property": "a calculation that gave no result", "of": {"calculation": "harmonic phonons", "settings": {"functional": "r2SCAN", "listed": true, "wide": true}}, "method": {"name": "harmonic phonons, for the crystal as relaxed in r²SCAN", "program": "dft"}, "caution": "The crystal's structure or ground state is in some doubt; see the notes after the results.", "structure": {"cell": {"a": 8.243, "b": 5.926, "c": 10.975}, "sites": [["Ba", "4c", 0.0198, 0.25, 0.1899], ["Ba", "4c", 0.1729, 0.25, 0.5752], ["In", "4c", 0.2361, 0.25, 0.8955]], "relaxed_in": "r²SCAN", "starting_structure": "a calculated one from the Materials Project"}, "ground_state": {"method": "r²SCAN", "program": "dft", "energy_above_hull_meV_per_atom": 10, "magnetic_order": "ferromagnetic", "kind_of_order_is_decided_in_this_method": false}, "notes_on_the_results": {"notes": ["No spectrum is given, since one of its calculations didn't finish.", "The remaining notes are on the crystal's structure and ground state.", "Learned potentials relaxed some other structures of this formula and put them higher, and DFT didn't calculate them, so one may still be lower.", "The magnetic order is undecided, since the lowest states are too close to rank with confidence. DFT often gives a metal weak moments that the real one lacks, so this one's may not be real."]}, "run_times": {"this_calculation": ["r²SCAN single point, 13 runs (12 atoms, 192 k-points, spin-polarised): 2.3 to 19 min each on 16 vCPUs (AMD EPYC), summing to 2.6 h.", "r²SCAN single point, with its SCF unconverged, 2 runs (24 atoms, 96 k-points, spin-polarised): 46 to 98 min each on 16 vCPUs (AMD EPYC).", "r²SCAN single point, unfinished (24 atoms, 96 k-points, spin-polarised): 5.0 h on 32 vCPUs (AMD EPYC).", "Together these used 240 vCPU-hours."]}}